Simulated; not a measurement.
{"formula": "ZrC", "space_group": "Fm-3m", "property": "an error bar on a formation energy", "method": {"name": "BEEF-vdW's ensemble, starting from the crystal as relaxed in r²SCAN", "program": "VASP 6.6.1", "settings": {"compare": "elements"}, "run_in": "BEEF-vdW", "as_run": ["Energies in BEEF-vdW, by VASP. Each spread is one standard deviation over its ensemble of functionals, with the structures and densities held.", "The crystal was relaxed again in BEEF-vdW, without spin, as its ground state had no moments, and its volume grew by 0.1%."], "by_quantity": ["formation energy: BEEF-vdW, with its ensemble's spread"], "in_general": "The crystal, its elements and competing phases are relaxed in BEEF-vdW, a trained functional with an ensemble of variants (Wellendorff et al., 2012). Of our 124 nonmagnetic compounds, 65% had a measured enthalpy within one spread. BEEF-vdW's formation enthalpies were 0.18 eV per atom too shallow for insulators, 0.12 for carbides, nitrides and borides, and about right for intermetallics. The spread misses errors that all variants share, as in NiO. VASP gives the energies, their parts, forces and stresses, and ASE makes the ensemble's members from the parts. Our own scripts step the structures to their minima, take differences between phases, and work out the members' spread and shares."}, "notes": ["Energies in BEEF-vdW, by VASP. Each spread is one standard deviation over its ensemble of functionals, with the structures and densities held.", "It wasn't set against any competing phase."], "structure": {"cell": {"a": 4.711}, "sites": [["Zr", "4a", 0, 0, 0], ["C", "4b", 0.5, 0.5, 0.5]], "relaxed_in": "r²SCAN", "starting_structure": "a measured one from the Crystallography Open Database"}, "values": {"formation_energy_in_BEEF-vdW_in_eV_per_atom": -0.853, "spread_of_the_formation_energy_over_BEEF-vdW's_ensemble_in_eV_per_atom": 0.199}, "notes_on_the_results": {"notes": ["The crystal was relaxed again in BEEF-vdW, without spin, as its ground state had no moments, and its volume grew by 0.1%.", "Formation energy: −0.853 eV per atom, with a spread of 0.199, from hcp Zr (space group P6_3/mmc) and graphite (space group P6_3/mmc)."], "on_the_method": {"uncertainty_of_the_calculation": {"formation energy": "0.2 eV per atom"}}}, "run_times": {"this_calculation": ["VASP, BEEF-vdW single point (2 atoms, 6×6×6 k-mesh, light settings): 11 s on 16 vCPUs (AMD EPYC).", "The learned potential PET-OMat, finite-difference Hessian to precondition DFT's relaxation, 2 runs (2 atoms): 7 to 8 s each on 4 vCPUs (AMD EPYC).", "VASP, BEEF-vdW relaxation, 2 runs (2 atoms, 3 steps): 36 s (12×12×12 k-mesh) and 56 s (16×16×16 k-mesh) on 16 vCPUs.", "VASP, BEEF-vdW single point with its error ensemble, 3 runs: from 27 s (2 atoms, 3,179 k-points) to 66 s (2 atoms, 16×16×16 k-mesh) on 16 vCPUs (AMD EPYC), summing to 2.1 min.", "Together these used 62 vCPU-minutes."]}}